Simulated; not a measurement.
{"formula": "CaMg5Sn6", "space_group": "C2/m", "property": "electric field gradients and quadrupole couplings", "method": {"name": "r²SCAN", "program": "dft", "known_error": "In our tests on 74 crystals, 83 quadrupole couplings of various elements lay typically 10% from the measured ones, and within 25% four times in five, though small ones can be far off."}, "notes": ["The gradients are for atoms at rest. Vzz is the tensor's principal value of largest size. A coupling is the size of eQVzz/h, for the isotope's tabulated quadrupole moment Q (Stone, IAEA, INDC(NDS)-0833, 2021). A site's number counts its element's sites in the structure's order.", "Spin–orbit coupling is left out, which can move the gradients at and beside Sn. In our tests it moved some heavy elements' by next to nothing, and Bi's in Bi₂Se₃ by over half.", "The remaining notes are on the crystal's structure and ground state.", "r²SCAN puts grey tin, the reference for Sn, about 0.1 eV per atom too far below white tin, the metal (against the real difference in Mehl et al., arXiv:2010.07168). So a metal's formation energy can be about 0.1 eV too high for each Sn atom, as our fit to measured intermetallics also finds, with a wide scatter. That changes its energy above the hull only where elemental Sn is a competing phase."], "caution": "Some of these results are doubtful; see the notes after them.", "values": {"sites": {"Ca": {"Vzz_1e21_V_per_m2": -1.09, "asymmetry": 0.13, "isotope": "43Ca", "quadrupole_coupling_size_MHz": 1.07, "highest_NQR_line_MHz": 0.23}, "Mg1": {"Vzz_1e21_V_per_m2": -1.23, "asymmetry": 0.01, "Vzz_axis": "at 16° to its shortest bond (to Sn)", "isotope": "25Mg", "quadrupole_coupling_size_MHz": 5.91, "highest_NQR_line_MHz": 1.77}, "Mg2": {"Vzz_1e21_V_per_m2": -0.63, "asymmetry": 0.31, "Vzz_axis": "at 39° to its shortest bond (to Sn)", "isotope": "25Mg", "quadrupole_coupling_size_MHz": 3.02, "highest_NQR_line_MHz": 0.891}, "Mg3": {"Vzz_1e21_V_per_m2": -0.86, "asymmetry": 0.17, "Vzz_axis": "at 38° to its shortest bond (to Sn)", "isotope": "25Mg", "quadrupole_coupling_size_MHz": 4.14, "highest_NQR_line_MHz": 1.23}, "Sn1": {"Vzz_1e21_V_per_m2": -25.1, "asymmetry": 0.17}, "Sn2": {"Vzz_1e21_V_per_m2": -26.9, "asymmetry": 0.27}}}, "structure": {"cell": {"a": 9.311, "b": 10.719, "c": 6.183, "beta": 102.81}, "sites": [["Ca", "2a", 0, 0, 0], ["Mg", "2d", 0, 0.5, 0.5], ["Mg", "4g", 0, 0.3383, 0], ["Mg", "4h", 0, 0.1662, 0.5], ["Sn", "4i", 0.2541, 0, 0.7237], ["Sn", "8j", 0.2453, 0.3214, 0.7308]], "relaxed_in": "r²SCAN", "starting_structure": "a calculated one from the Alexandria database"}, "ground_state": {"method": "r²SCAN", "program": "dft", "energy_above_hull_meV_per_atom": 123, "magnetic_order": "none"}, "notes_on_the_results": {"notes": ["At Ca, Sn1 and Sn2, a coarser mesh of k-points may change the gradient by up to a quarter, or by 0.04 × 10²¹ V/m² where it is small.", "The remaining notes are on the crystal's structure and ground state.", "Another structure of this formula, one from Alexandria in space group Immm, lies 6 meV per atom below the crystal."]}, "run_times": {"this_property": ["r²SCAN single point with electric field gradients, 2 runs (12 atoms): 27 s (648 k-points) and 29 s (288 k-points) on 16 vCPUs (Intel Xeon)."]}}